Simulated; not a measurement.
{"formula": "RbAgFe2Cl8", "space_group": "C2/m", "property": "effective masses", "method": {"name": "r²SCAN+U+rVV10 without spin–orbit coupling or phonons, as the bare bands' conductivity masses, averaged over each edge's carriers at 300 K", "program": "The DFT code and BoltzTraP2 26.3.1"}, "notes": ["A carrier's mass is the harmonic mean over directions.", "The distance to the next band is the least at one k-point, among the states within 0.1 eV of the edge.", "The masses are averaged over magnetic domains.", "The moments are held in their order, which a real crystal may have lost at 300 K. Another order, even of nearly the same energy, can halve or double a heavy mass.", "Values are capped at 50 mₑ. A heavier mass is only rough, and the interpolation's noise can make it far too light.", "These masses can depend strongly on the U, and with the same U two codes differed by a quarter in one of our tests. Real carriers in such a crystal may hop as small polarons, which are left out.", "The remaining notes are on the crystal's structure and ground state.", "In our tests on five chlorides and bromides, the gap in r²SCAN with a U was up to 1.5 eV too narrow.", "r²SCAN+U+rVV10 can choose the wrong magnetic order, or give one to a crystal that really has none."], "caution": "Some of these results are doubtful; see the notes after them.", "structure": {"cell": {"a": 10.159, "b": 7.299, "c": 9.311, "beta": 100.45}, "sites": [["Rb", "2a", 0, 0, 0], ["Ag", "2c", 0, 0, 0.5], ["Fe", "4i", 0.4038, 0, 0.716], ["Cl", "4i", 0.2603, 0, 0.5082], ["Cl", "4i", 0.3184, 0, 0.9175], ["Cl", "8j", 0.0345, 0.255, 0.7189]], "relaxed_in": "r²SCAN+U+rVV10 (U = 2.5 eV on Fe)", "starting_structure": "a calculated one from the Alexandria database"}, "values": {"electron_mass_mₑ": 37, "electron_masses_by_direction_mₑ": {"normal to the bc plane": 24, "along b": 40, "along c": "over 50"}, "electron_density_of_states_mass_mₑ": 16, "effective_density_of_conduction_states_at_300_K_per_cm3": 1.6e+21, "distance_to_the_next_conduction_band_of_its_spin_eV": 0.01, "hole_mass_mₑ": 13, "hole_masses_by_direction_mₑ": {"along b": 8.5, "normal to the bc plane": 16, "along c": 23}, "hole_density_of_states_mass_mₑ": 8.5, "effective_density_of_valence_states_at_300_K_per_cm3": 6.2e+20, "distance_to_the_next_valence_band_of_its_spin_eV": 0.02}, "ground_state": {"method": "r²SCAN+U+rVV10", "program": "dft", "energy_above_hull_meV_per_atom": 24, "magnetic_order": "antiferromagnetic"}, "notes_on_the_results": {"notes": ["Electrons: 23.9 mₑ normal to the bc plane, 40.0 along b and 72 along c, with a harmonic mean of 37.2. Their density-of-states mass, with all bands and valleys, is 15.7 mₑ. At the edge's own wavevector, the next band of its spin lies 0.04 eV higher. Among the states within 0.1 eV of the edge, that vertical distance falls to about 0.01 eV.", "The magnetic cell is twice as large as the crystal's primitive cell. That folds the bands, so the next band can be the same one, brought from another wavevector."], "on_the_method": {"known_error": "We have no test on magnets or on bands as narrow as its electrons' and holes', whose masses depend strongly on the functional and the U, and whose real carriers often hop as small polarons."}}, "run_times": {"this_property": ["r²SCAN+U+rVV10 single point with band energies, 5 runs (24 atoms, 64 k-points, spin-polarised): from 56 s (bands at 1 k-point) to 4.1 min (bands at 292 k-points) on 16 vCPUs (Intel Xeon), summing to 13 min.", "BoltzTraP2, band interpolation and Boltzmann transport (24 atoms, 28 bands, 303 irreducible k-points): 6 s on 4 vCPUs (Intel Xeon).", "Together these used 3.5 vCPU-hours."]}}